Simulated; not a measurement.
{"formula": "Rb3Pm3PaS8", "space_group": "R-3m", "property": "effective masses", "method": {"name": "r²SCAN+rVV10 without spin–orbit coupling or phonons, as the bare bands' conductivity masses, averaged over each edge's carriers at 300 K", "program": "Our DFT code and BoltzTraP2 26.3.1", "known_error": "We have no test on magnets or on bands as narrow as its holes', whose masses depend strongly on the functional, and whose real carriers often hop as small polarons."}, "notes": ["A carrier's mass is the harmonic mean over directions.", "The distance to the next band is the least at one k-point, among the states within 0.1 eV of the edge.", "A density-of-states mass is that of one band with both spins which would hold as many carriers.", "Real 4f levels, which are left out, can lie within the gap, and then take the place of a band edge.", "The moments are held in their order, which a real crystal may have lost at 300 K. Another order, even of nearly the same energy, can halve or double a heavy mass.", "Values are capped at 50 mₑ. A heavier mass is only rough, and the interpolation's noise can make it far too light.", "In reality an actinide's 5f bands are much changed by spin–orbit coupling and by correlation, which are left out, so the figures for any edge that is made of them are only a rough guide.", "The remaining notes are on the crystal's structure and ground state.", "Few compounds of Pa have been made, so a missing competing phase is likelier than usual.", "Pm is calculated as trivalent, with its 4f electrons held in the core, so their moment and levels are left out. Its PAW file is pslibrary's, regenerated with an added f projector that was set by agreement with VASP.", "A partly filled 5f shell has several states in r²SCAN, and a calculation can end in one that is up to 0.1 eV per atom above the lowest, with another gap and another ranking of the magnetic orders.", "r²SCAN puts the filled 5f levels of protactinium too high and the empty ones too low, so the real gap may be much wider than r²SCAN's.", "The ground state's values with spin–orbit coupling are our DFT code's without it, plus the changes that VASP finds in r²SCAN, since our DFT code can't add it with our PAW files that hold 4f electrons in the core.", "r²SCAN+rVV10 can choose the wrong magnetic order, or give one to a crystal that really has none."], "caution": "Some of these results are doubtful; see the notes after them.", "structure": {"cell": {"a": 8.255, "c": 23.136}, "sites": [["Rb", "9d", 0.5, 0, 0.5], ["Pm", "9e", 0.5, 0, 0], ["Pa", "3a", 0, 0, 0], ["S", "6c", 0, 0, 0.2677], ["S", "18h", 0.162, 0.838, 0.064]], "relaxed_in": "r²SCAN+rVV10", "starting_structure": "a calculated one from the Alexandria database"}, "values": {"electron_mass_mₑ": 0.8, "electron_masses_by_direction_mₑ": {"in the ab plane": 0.75, "along c": 0.93}, "electron_density_of_states_mass_mₑ": 0.49, "effective_density_of_conduction_states_at_300_K_per_cm3": 8.6e+18, "conduction_bottom_at": "Γ", "distance_to_the_next_conduction_band_of_its_spin_eV": 0.2, "distance_to_the_conduction_bottom_of_the_other_spin_eV": 0.08, "hole_mass_mₑ": "over 50", "hole_masses_by_direction_mₑ": {"in the ab plane": 41, "along c": "over 50"}, "hole_density_of_states_mass_mₑ": 8.6, "effective_density_of_valence_states_at_300_K_per_cm3": 6.3e+20, "valence_top_at": "Γ", "distance_to_the_next_valence_band_of_its_spin_eV": 2.25, "distance_to_the_valence_top_of_the_other_spin_eV": 2.28}, "ground_state": {"method": "r²SCAN+rVV10", "program": "our DFT code", "energy_above_hull_meV_per_atom": 13, "magnetic_order_without_4f_moments": "ferromagnetic", "kind_of_order_is_decided_in_this_method": false}, "notes_on_the_results": {"notes": ["Holes, whose edge lies at Γ: 40.9 mₑ in the ab plane and 190 along c, with a harmonic mean of 55. Their density-of-states mass, that of one band with both spins which would hold as many carriers as all their valleys do, is 8.57 mₑ. At the edge's own wavevector, the next band of its spin lies 2.30 eV lower. Among the states within 0.1 eV of the edge, that vertical distance falls to about 2.25 eV. The other spin's edge lies about 2.28 eV lower.", "The gap of these bands, 0.41 eV, is well under HSE06's, 1.71, so their edges may be other states than the real ones, or have other shapes.", "The remaining notes are on the crystal's structure and ground state.", "The ground state's moments on protactinium are the spins alone, without the orbital moments that spin–orbit coupling brings. The real moments on protactinium, and their order, may be quite different, or they may vanish.", "The magnetic order is undecided, since the lowest states are too close to rank with confidence. The spins lie 8.3 Å or more apart and hardly couple, so they would be paramagnetic at all but the lowest temperatures.", "The gap depends on the order: in r²SCAN+rVV10 and on the same k-points, another state, with opposed spins and no net moment, has a gap that is 0.06 eV wider.", "The ground state's band edges weren't searched for again with spin–orbit coupling, so its gap with that may be too wide."]}, "run_times": {"this_property": ["Our DFT code, r²SCAN+rVV10 single point with band energies, 5 runs (15 atoms, 128 k-points, spin-polarised): from 9 s (bands at 19 k-points) to 91 s (bands at 320 k-points) on 16 vCPUs, summing to 4.4 min.", "BoltzTraP2, band interpolation and Boltzmann transport (15 atoms, 7 bands, 107 irreducible k-points): 5 s on 4 vCPUs (AMD EPYC).", "Together these used 70 vCPU-minutes."]}}